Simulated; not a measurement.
{"formula": "C6H6IKO4S", "space_group": "P2_1/c", "property": "electric field gradients and quadrupole couplings", "method": {"name": "r²SCAN+rVV10", "program": "dft", "known_error": "In our tests on 74 crystals, 83 quadrupole couplings of various elements lay typically 10% from the measured ones, and within 25% four times in five, though small ones can be far off."}, "notes": ["The gradients are for atoms at rest. Vzz is the tensor's principal value of largest size. A coupling is the size of eQVzz/h, for the isotope's tabulated quadrupole moment Q (Stone, IAEA, INDC(NDS)-0833, 2021). A site's number counts its element's sites in the structure's order.", "Spin–orbit coupling is left out, which can move the gradients at and beside I. In our tests it moved some heavy elements' by next to nothing, and Bi's in Bi₂Se₃ by over half.", "Our tests had no ²H. Where water or a CH₃, NH₃ or NH₄ group turns, a measured coupling is an average, and can be far smaller.", "The remaining notes are on the crystal's structure and ground state.", "The gap in r²SCAN+rVV10 is typically 20 to 30% too narrow, by our tests.", "With spin–orbit coupling a gap in r²SCAN+rVV10 is usually too narrow, so it needn't be nearer the real one than the gap without."], "caution": "Some of these results are doubtful; see the notes after them.", "values": {"sites": {"K": {"Vzz_1e21_V_per_m2": 1.29, "asymmetry": 0.91, "isotope": "39K", "quadrupole_coupling_size_MHz": 1.89, "highest_NQR_line_MHz": 1.07}, "H1": {"Vzz_1e21_V_per_m2": 4.44, "asymmetry": 0.11, "isotope": "2H", "quadrupole_coupling_size_MHz": 0.307, "highest_NQR_line_MHz": 0.239}, "H2": {"Vzz_1e21_V_per_m2": 3.73, "asymmetry": 0.14, "isotope": "2H", "quadrupole_coupling_size_MHz": 0.258, "highest_NQR_line_MHz": 0.202}, "H3": {"Vzz_1e21_V_per_m2": 2.76, "asymmetry": 0.06, "isotope": "2H", "quadrupole_coupling_size_MHz": 0.191, "highest_NQR_line_MHz": 0.146}, "H4": {"Vzz_1e21_V_per_m2": 2.85, "asymmetry": 0.05, "isotope": "2H", "quadrupole_coupling_size_MHz": 0.197, "highest_NQR_line_MHz": 0.15}, "H5": {"Vzz_1e21_V_per_m2": 2.87, "asymmetry": 0.07, "isotope": "2H", "quadrupole_coupling_size_MHz": 0.198, "highest_NQR_line_MHz": 0.152}, "H6": {"Vzz_1e21_V_per_m2": 2.83, "asymmetry": 0.05, "isotope": "2H", "quadrupole_coupling_size_MHz": 0.196, "highest_NQR_line_MHz": 0.15}, "C1": {"Vzz_1e21_V_per_m2": -1.61, "asymmetry": 0.88}, "C2": {"Vzz_1e21_V_per_m2": 3.41, "asymmetry": 0.34}, "C3": {"Vzz_1e21_V_per_m2": -2.81, "asymmetry": 0.36}, "C4": {"Vzz_1e21_V_per_m2": 3.08, "asymmetry": 0.07}, "C5": {"Vzz_1e21_V_per_m2": 2.63, "asymmetry": 0.3}, "C6": {"Vzz_1e21_V_per_m2": 3.31, "asymmetry": 0.1}, "O1": {"Vzz_1e21_V_per_m2": 12.0, "asymmetry": 0.14, "isotope": "17O", "quadrupole_coupling_size_MHz": 7.45, "highest_NQR_line_MHz": 2.23}, "O2": {"Vzz_1e21_V_per_m2": 11.9, "asymmetry": 0.17, "isotope": "17O", "quadrupole_coupling_size_MHz": 7.39, "highest_NQR_line_MHz": 2.2}, "O3": {"Vzz_1e21_V_per_m2": 12.3, "asymmetry": 0.14, "isotope": "17O", "quadrupole_coupling_size_MHz": 7.63, "highest_NQR_line_MHz": 2.28}, "O4": {"Vzz_1e21_V_per_m2": -15.4, "asymmetry": 0.81, "isotope": "17O", "quadrupole_coupling_size_MHz": 9.56, "highest_NQR_line_MHz": 2.61}, "S": {"Vzz_1e21_V_per_m2": 0.41, "asymmetry": 0.94, "isotope": "33S", "quadrupole_coupling_size_MHz": 0.692, "highest_NQR_line_MHz": 0.394}, "I": {"Vzz_1e21_V_per_m2": 112, "asymmetry": 0.18, "Vzz_axis": "towards a neighbouring C", "isotope": "127I", "quadrupole_coupling_size_MHz": 1871, "highest_NQR_line_MHz": 558}}}, "structure": {"cell": {"a": 13.673, "b": 8.77, "c": 8.052, "beta": 92.24}, "sites": [["K", "4e", 0.0138, 0.1958, 0.459], ["H", "4e", 0.2006, 0.0328, 0.6206], ["H", "4e", 0.1367, 0.5147, 0.2638], ["H", "4e", 0.2209, 0.7123, 0.8995], ["H", "4e", 0.3922, 0.7527, 1.0044], ["H", "4e", 0.4919, 0.0657, 0.1443], ["H", "4e", 0.4723, 0.1131, 0.6258], ["C", "4e", 0.2597, 0.5495, 0.7155], ["C", "4e", 0.2808, 0.6521, 0.8445], ["C", "4e", 0.3364, 0.0284, 0.1431], ["C", "4e", 0.3769, 0.6747, 0.9021], ["C", "4e", 0.4326, 0.0047, 0.2001], ["C", "4e", 0.4526, 0.5965, 0.8298], ["O", "4e", 0.0776, 0.6097, 0.7684], ["O", "4e", 0.1204, 0.1475, 0.1853], ["O", "4e", 0.12, 0.5611, 0.4837], ["O", "4e", 0.1385, 0.513, 0.143], ["S", "4e", 0.1341, 0.5156, 0.658], ["I", "4e", 0.315, 0.1845, 0.9458]], "relaxed_in": "r²SCAN+rVV10", "starting_structure": "a measured one from the Crystallography Open Database"}, "ground_state": {"method": "r²SCAN+rVV10", "program": "dft", "energy_above_hull_meV_per_atom": 209, "magnetic_order": "none"}, "notes_on_the_results": {"notes": ["By Löwdin's projections, I's p orbital along the axis of Vzz holds 1.09 electrons, and the two across it 1.93 each on average. These counts move charge from anions to cations, so they compare only between sites with like neighbours, and to about 0.03 electron. In our tests such counts followed large changes of a gradient, but not always those of about 10%.", "Where the asymmetry is near 1, Vzz's sign and axis say little.", "The remaining notes are on the crystal's structure and ground state.", "Its volume ends 6% smaller than in the measured structure from which it began. The calculation leaves out thermal and zero-point expansion.", "The ground state's band edges weren't searched for again with spin–orbit coupling, so its gap with that may be too wide."]}, "run_times": {"this_property": ["r²SCAN+rVV10 single point with electric field gradients (76 atoms, 48 k-points): 37 s on 16 vCPUs (AMD EPYC).", "r²SCAN+rVV10 single point (76 atoms, 48 k-points): 63 s on 16 vCPUs (AMD EPYC).", "Together these used 27 vCPU-minutes."]}}